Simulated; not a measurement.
{"material": "amorphous SiO₂/largely crystalline HfO₂ with an oxide layer of 50% Ba and 50% In", "family": "dipole layers between amorphous silica and largely crystalline hafnia", "design": {"dopant": "In", "codopant": "Ba", "share": 50}, "added_cations_1e14_per_cm2": {"Ba": 3.63, "In": 3.63}, "method": "Learned potentials made this structure. NEP89 quenched the two films, and PET-MAD relaxed them, and then, with every mass set to 25 u, melted the middle of the stack at 5000 K, held it at 3200 K for 4.5 ps, cooled it to 1400 K in 9 ps and then to 100 K, and relaxed it. r²SCAN at 500 eV (PAW, Γ point, dipole correction) then relaxed it for up to 12 steps, towards 0.12 eV/Å. Atoms tagged 0 stayed where the potentials put them, and those tagged 2 moved as one body. The undoped stacks' and crystalline oxides' values were calculated beforehand in the DFT code, with the same PAW files. A threshold shift is the vacuum step of a blank, which is the same stack with a layer of HfO₂, less this stack's.", "check_against_measurements": "This method missed its check: for six elements, differences between mean shifts were 0.32 V off, where 0.25 was allowed and predicting no change gives 0.44. That supports a large change's direction, and not its size. The other quantities are unchecked. No measured shift was compared for Ba. No measured shift was compared for In.", "limits": "There is no silicon channel, gate metal or fixed charge, and the layer was put at the interface by hand. The potentials have no explicit long-range electrostatics. PET-MAD's energies favour large dipoles more than r²SCAN's do, so it probably exaggerates differences between layers. The slab's free faces can set its gap. The melt's height is fixed by an assumed volume for each oxide, which the added thickness mostly repeats.", "note": "This is one small glass. Its step scatters from glass to glass by 0.6 to 1.2 V, depending on the layer, so only the mean of many is a prediction. A state's shares are as the DFT code divides it among the atoms, and another division would give other shares.", "zero_of_the_shifts": "The blank only adds HfO₂ to HfO₂, which should shift nothing, yet its vacuum step lies 0.26 ± 0.05 V from that of the stack with no layer, for an unknown cause. So the zero of these shifts is unsure by about that much, and those from the blank were mostly more negative than the measured ones.", "threshold_shift_of_all_cells_V": {"mean": -0.942, "standard_error": 0.076, "cells": 127, "mean_from_the_stack_with_no_layer": -0.672}, "r2SCAN": {"vacuum_step_hafnia_less_silica_eV": -0.272, "slab_gap_eV": 3.581, "highest_filled_state_shares": {"O": 0.95, "Si": 0.0, "Hf": 0.02, "Ba": 0.01, "In": 0.02}, "lowest_empty_state_shares": {"O": 0.59, "Si": 0.05, "Hf": 0.05, "Ba": 0.05, "In": 0.27}, "threshold_shift_V": -1.418, "largest_force_left_eV_per_angstrom": 0.144, "dopants": {"Ba": {"effective_coordination_number": 6.06, "oxygen_bond_angstrom": 2.759, "share_of_its_oxygens_on_Si": 0.5, "share_of_its_oxygens_on_Hf": 0.5}, "In": {"effective_coordination_number": 4.55, "oxygen_bond_angstrom": 2.111, "share_of_its_oxygens_on_Si": 0.24, "share_of_its_oxygens_on_Hf": 0.65}}, "Si_O_Si_bridges": 46, "oxygens_on_one_Si": 5, "O_O_bonds": 0}, "structure_from_the_learned_potentials": {"cell_angstrom": [10.5, 10.5, 29.0], "elements": "O O O O O O O O O Si O O Si Si O Si Si Si O O O O O O O Si O O O O O Si O O O O O O O O O O Si Si Si O Si O O O Si O O O Si Si O O Si Si Si O Si O Si Si O O Si O Si Si O Hf O O O O O O O Hf Hf O O O Hf Hf O Hf O O O Hf Hf O Hf O O O Hf O O O O O O Hf O O O O Hf O O Hf O Hf Hf O O O O Hf O Hf O O O O O Hf O Hf Hf O Hf Hf O Hf O Hf O O Ba Ba O In Ba In O O O O O In In O Ba O O O", "tags": "100100010010101110101101110110001101111000110010000000101110111110110000222121121221112121122211111112121211212221111122122112111222221221222122111111111111111111", "positions_angstrom": [[2.923, 2.209, 10.572], [7.977, 2.748, 6.812], [0.426, 9.484, 7.394], [2.956, 7.862, 14.349], [2.584, 2.646, 5.684], [4.185, 0.449, 6.146], [9.515, 9.741, 5.208], [1.708, 5.666, 9.907], [2.039, 4.202, 7.711], [7.746, 1.691, 8.007], [0.9, 9.947, 12.834], [6.371, 1.012, 7.551], [2.768, 1.026, 9.403], [0.568, 9.525, 5.768], [6.114, 4.496, 13.817], [5.426, 5.37, 9.642], [1.287, 5.395, 11.458], [9.56, 9.828, 8.182], [5.485, 1.612, 11.481], [1.297, 8.131, 5.27], [8.639, 6.232, 9.966], [4.334, 0.686, 9.334], [8.597, 4.931, 5.57], [6.849, 9.989, 9.826], [7.488, 2.14, 9.578], [3.896, 1.781, 11.884], [0.085, 3.268, 6.182], [7.758, 5.801, 12.318], [5.889, 6.865, 10.102], [8.351, 9.051, 7.426], [9.152, 0.88, 8.012], [5.559, 10.349, 6.804], [3.691, 2.677, 13.19], [10.429, 6.178, 11.846], [2.138, 6.81, 7.446], [1.821, 10.443, 10.247], [9.329, 9.57, 9.785], [7.549, 3.121, 11.979], [1.093, 3.877, 11.904], [9.245, 4.48, 8.154], [2.243, 1.184, 7.837], [7.773, 6.522, 7.522], [8.931, 6.637, 11.492], [3.139, 7.296, 12.853], [9.147, 3.828, 6.646], [1.614, 5.299, 5.388], [6.676, 4.512, 12.334], [8.038, 7.598, 5.185], [1.598, 0.23, 5.435], [6.657, 4.666, 8.781], [1.607, 3.85, 6.192], [4.051, 5.562, 8.704], [10.165, 6.702, 6.55], [6.602, 9.758, 5.664], [7.056, 1.796, 11.116], [1.216, 6.734, 6.111], [3.357, 0.267, 12.33], [4.742, 7.204, 12.545], [5.279, 9.896, 9.493], [2.69, 1.112, 6.267], [5.503, 7.9, 11.293], [2.44, 8.256, 11.754], [8.024, 9.466, 10.952], [4.527, 8.95, 10.546], [2.123, 9.833, 11.774], [8.066, 5.465, 8.702], [5.52, 4.599, 11.114], [8.005, 0.537, 11.701], [8.619, 6.443, 6.149], [5.19, 9.317, 8.035], [2.451, 5.576, 8.459], [8.099, 9.102, 5.815], [5.554, 4.023, 21.998], [4.085, 7.524, 23.385], [2.789, 2.277, 23.76], [7.136, 7.51, 18.091], [5.231, 9.273, 23.811], [6.93, 5.792, 20.13], [9.64, 4.035, 18.084], [8.084, 4.025, 21.808], [8.944, 9.344, 14.879], [6.671, 5.773, 22.289], [1.42, 2.277, 22.285], [4.166, 2.298, 19.835], [0.466, 2.222, 14.368], [4.412, 4.086, 18.08], [1.421, 9.275, 22.283], [0.329, 5.676, 18.538], [10.482, 2.273, 23.812], [2.94, 0.638, 19.652], [6.886, 4.024, 18.203], [2.79, 9.278, 23.758], [2.788, 5.78, 23.759], [4.084, 0.524, 23.388], [8.239, 4.049, 19.692], [2.924, 4.696, 15.241], [3.074, 4.028, 19.63], [0.328, 6.894, 14.953], [1.644, 2.289, 20.178], [4.172, 5.742, 19.923], [5.94, 9.291, 18.104], [2.834, 7.525, 21.801], [2.023, 9.225, 19.913], [5.229, 5.773, 23.811], [9.632, 0.805, 17.892], [8.039, 5.776, 23.764], [5.393, 2.263, 16.3], [5.628, 2.353, 18.378], [0.304, 4.026, 21.999], [6.956, 9.319, 20.084], [0.305, 7.526, 21.998], [10.483, 9.275, 23.811], [9.335, 7.525, 23.391], [9.5, 9.403, 19.748], [1.635, 3.989, 18.199], [5.662, 5.834, 18.425], [1.2, 9.384, 16.154], [0.239, 8.812, 14.539], [4.083, 4.023, 23.389], [8.084, 0.525, 21.806], [9.426, 5.77, 19.979], [8.041, 2.277, 23.766], [8.086, 7.524, 21.806], [0.35, 2.364, 18.544], [1.609, 5.771, 20.155], [6.672, 2.276, 22.291], [6.906, 2.286, 20.138], [5.828, 9.435, 16.161], [5.502, 5.946, 16.412], [2.834, 0.526, 21.802], [5.556, 0.526, 21.998], [9.337, 0.524, 23.389], [0.306, 0.525, 21.994], [1.42, 5.777, 22.285], [2.954, 7.359, 19.62], [5.231, 2.274, 23.815], [6.672, 9.275, 22.288], [8.315, 0.58, 19.663], [5.558, 7.524, 21.997], [9.334, 4.024, 23.392], [8.04, 9.278, 23.763], [8.427, 7.6, 19.648], [2.832, 4.026, 21.804], [10.482, 5.776, 23.813], [6.942, 7.494, 14.854], [3.538, 0.23, 15.718], [2.465, 5.86, 12.521], [4.946, 4.153, 15.55], [8.099, 1.074, 15.728], [1.892, 3.545, 13.881], [1.74, 0.84, 18.079], [7.002, 0.669, 18.102], [8.968, 8.236, 11.737], [2.056, 6.807, 17.842], [4.434, 0.2, 18.39], [0.368, 9.476, 18.07], [2.186, 6.549, 15.798], [9.974, 7.478, 18.16], [10.322, 1.731, 11.992], [4.579, 7.846, 18.599], [6.726, 8.72, 11.909], [9.451, 2.309, 19.995]]}, "structure_after_r2SCAN": {"cell_angstrom": [10.5, 10.5, 29.0], "elements": "O O O O O O O O O Si O O Si Si O Si Si Si O O O O O O O Si O O O O O Si O O O O O O O O O O Si Si Si O Si O O O Si O O O Si Si O O Si Si Si O Si O Si Si O O Si O Si Si O Hf O O O O O O O Hf Hf O O O Hf Hf O Hf O O O Hf Hf O Hf O O O Hf O O O O O O Hf O O O O Hf O O Hf O Hf Hf O O O O Hf O Hf O O O O O Hf O Hf Hf O Hf Hf O Hf O Hf O O Ba Ba O In Ba In O O O O O In In O Ba O O O", "tags": "100100010010101110101101110110001101111000110010000000101110111110110000222121121221112121122211111112121211212221111122122112111222221221222122111111111111111111", "positions_angstrom": [[2.901, 2.233, 10.51], [7.977, 2.748, 6.812], [0.426, 9.484, 7.394], [2.785, 8.045, 13.992], [2.584, 2.646, 5.684], [4.185, 0.449, 6.146], [9.515, 9.741, 5.208], [1.623, 5.684, 9.83], [2.039, 4.202, 7.711], [7.746, 1.691, 8.007], [0.828, 9.922, 12.575], [6.371, 1.012, 7.551], [2.811, 1.05, 9.357], [0.568, 9.525, 5.768], [6.092, 4.622, 13.722], [5.426, 5.397, 9.613], [1.252, 5.41, 11.387], [9.56, 9.828, 8.182], [5.437, 1.659, 11.518], [1.297, 8.131, 5.27], [8.692, 6.258, 9.919], [4.388, 0.758, 9.29], [8.597, 4.931, 5.57], [6.88, 10.028, 9.792], [7.481, 2.143, 9.578], [3.814, 1.777, 11.85], [0.085, 3.268, 6.182], [7.766, 5.832, 12.229], [5.916, 6.899, 10.016], [8.351, 9.051, 7.426], [9.152, 0.88, 8.012], [5.559, 10.349, 6.804], [3.444, 2.605, 13.156], [10.45, 6.261, 11.84], [2.138, 6.81, 7.446], [1.828, 10.454, 10.089], [9.343, 9.625, 9.792], [7.514, 3.162, 11.939], [0.978, 3.895, 11.764], [9.245, 4.48, 8.154], [2.243, 1.184, 7.837], [7.773, 6.522, 7.522], [8.952, 6.672, 11.449], [3.092, 7.343, 12.592], [9.147, 3.828, 6.646], [1.614, 5.299, 5.388], [6.674, 4.568, 12.262], [8.038, 7.598, 5.185], [1.598, 0.23, 5.435], [6.657, 4.666, 8.781], [1.607, 3.85, 6.192], [4.051, 5.562, 8.704], [10.165, 6.702, 6.55], [6.602, 9.758, 5.664], [7.007, 1.827, 11.12], [1.216, 6.734, 6.111], [3.318, 0.226, 12.183], [4.712, 7.215, 12.41], [5.313, 9.954, 9.466], [2.69, 1.112, 6.267], [5.517, 7.924, 11.211], [2.416, 8.234, 11.421], [8.016, 9.5, 10.952], [4.565, 9.01, 10.505], [2.085, 9.798, 11.592], [8.066, 5.465, 8.702], [5.498, 4.64, 11.072], [7.954, 0.566, 11.716], [8.619, 6.443, 6.149], [5.19, 9.317, 8.035], [2.451, 5.576, 8.459], [8.099, 9.102, 5.815], [5.287, 4.34, 21.352], [3.817, 7.84, 22.739], [2.521, 2.593, 23.114], [6.847, 7.714, 17.424], [4.964, 9.59, 23.165], [6.66, 6.11, 19.5], [9.38, 4.344, 17.399], [7.816, 4.341, 21.162], [8.88, 9.226, 14.575], [6.403, 6.09, 21.643], [1.152, 2.593, 21.639], [3.902, 2.595, 19.255], [-0.024, 2.149, 13.946], [4.158, 4.309, 17.485], [1.154, 9.592, 21.637], [0.069, 6.022, 17.816], [10.215, 2.59, 23.166], [2.678, 0.972, 19.004], [6.606, 4.373, 17.539], [2.522, 9.595, 23.112], [2.52, 6.096, 23.113], [3.817, 0.84, 22.742], [7.99, 4.363, 19.015], [2.632, 4.624, 14.897], [2.779, 4.319, 19.006], [0.412, 6.836, 14.899], [1.364, 2.618, 19.526], [3.902, 6.02, 19.301], [5.721, 9.574, 17.524], [2.567, 7.842, 21.155], [1.73, 9.564, 19.267], [4.962, 6.089, 23.165], [9.459, 1.048, 17.307], [7.771, 6.093, 23.118], [5.188, 2.371, 15.797], [5.39, 2.562, 17.824], [0.037, 4.342, 21.353], [6.717, 9.58, 19.44], [0.038, 7.842, 21.352], [10.215, 9.592, 23.165], [9.068, 7.841, 22.745], [9.249, 9.678, 19.185], [1.387, 4.332, 17.534], [5.339, 6.118, 17.857], [1.081, 9.601, 15.718], [0.188, 8.691, 14.259], [3.816, 4.339, 22.743], [7.817, 0.842, 21.16], [9.168, 6.062, 19.289], [7.773, 2.593, 23.12], [7.818, 7.84, 21.16], [0.106, 2.692, 17.866], [1.33, 6.076, 19.518], [6.404, 2.592, 21.645], [6.673, 2.602, 19.495], [5.697, 9.665, 15.582], [4.68, 6.294, 15.842], [2.566, 0.842, 21.156], [5.289, 0.842, 21.353], [9.069, 0.84, 22.743], [0.038, 0.842, 21.349], [1.152, 6.093, 21.639], [2.706, 7.683, 19.05], [4.963, 2.59, 23.169], [6.405, 9.591, 21.642], [8.122, 0.874, 19.046], [5.291, 7.84, 21.352], [9.067, 4.341, 22.746], [7.772, 9.594, 23.118], [8.153, 7.874, 19.014], [2.564, 4.342, 21.158], [10.214, 6.092, 23.167], [6.836, 7.569, 14.622], [3.353, 0.381, 15.179], [2.498, 5.87, 12.332], [4.641, 4.226, 15.154], [7.975, 1.096, 15.058], [1.476, 3.434, 13.794], [1.596, 1.275, 17.381], [6.816, 0.928, 17.504], [8.964, 8.266, 11.694], [1.814, 7.184, 17.343], [4.247, 0.485, 17.852], [0.157, 9.737, 17.54], [2.461, 6.592, 15.497], [9.661, 7.812, 17.535], [10.331, 1.688, 11.459], [4.339, 8.165, 18.046], [6.729, 8.729, 11.861], [9.201, 2.636, 19.321]]}, "run_times": ["melt and quench of 2 cells with the learned potential PET-MAD, 64 runs (162 atoms): 2,210 to 11,181 s each on 4 vCPUs (AMD EPYC, Intel Xeon).", "r²SCAN relaxation, 127 runs (162 atoms): 112 to 1,257 s each on 16 vCPUs (AMD EPYC, Intel Xeon).", "HSE06 single point, 4 runs (162 atoms): 539 to 985 s each on 16 vCPUs (AMD EPYC, Intel Xeon)."]}